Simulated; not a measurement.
{"formula": "K4Y3InS8", "space_group": "R-3m", "property": "band gap", "method": {"name": "HSE06, without phonons or spin–orbit coupling, but for the values that name the coupling", "program": "dft", "known_error": "In our tests on 150 semiconductors to which it gave 1 to 4 eV, HSE06 missed the measured gap by 0.3 eV on average, and was up to about 1 eV too narrow in ionic ones."}, "notes": ["Whether the gap is direct is left open, since the calculated cell is nearly 4 copies of a smaller one, whose bands it folds together."], "values": {"band_gap_eV": 2.3, "gap_type": null, "least_direct_gap_eV": null, "band_gap_with_spin_orbit_eV": 2.27}, "structure": {"cell": {"a": 7.981, "c": 21.827}, "sites": [["K", "3a", 0, 0, 0], ["K", "9e", 0.5, 0, 0], ["Y", "9d", 0.5, 0, 0.5], ["In", "3b", 0, 0, 0.5], ["S", "6c", 0, 0, 0.2349], ["S", "18h", 0.1633, 0.8367, 0.5676]], "relaxed_in": "r²SCAN+rVV10", "starting_structure": "a calculated one from the Alexandria database"}, "ground_state": {"method": "r²SCAN+rVV10", "program": "dft", "energy_above_hull_meV_per_atom": 23, "band_gap_eV": 1.74, "magnetic_order": "none"}, "notes_on_the_results": {"notes": ["The gap with spin–orbit coupling is HSE06's, less the 0.03 eV that the coupling takes from the gap in r²SCAN on this structure."]}, "run_times": {"this_property": ["HSE06 single point with band energies (16 atoms, 3×3×3 k-mesh, bands at 3 k-points): 45 s on 16 vCPUs (AMD EPYC).", "r²SCAN single point, 2 runs (16 atoms): 7 s (3×3×3 k-mesh) and 15 s (100 k-points) on 4 vCPUs (Intel Xeon).", "r²SCAN single point with band energies (16 atoms, 3×3×3 k-mesh, bands at 38 k-points): 7 s on 16 vCPUs (Intel Xeon).", "r²SCAN single point with band energies (16 atoms, 3×3×3 k-mesh, bands at 3 k-points): 9 s on 4 vCPUs (Intel Xeon).", "r²SCAN+SOC single point with band energies (16 atoms, 3×3×3 k-mesh, with a search for the band edges over many further k-points): 13 s on 16 vCPUs (Intel Xeon).", "Together these used 19 vCPU-minutes.", "Of these, the runs added for a study of the band edges with spin–orbit coupling (methods run: r²SCAN, r²SCAN+SOC) used 7.4 vCPU-minutes.", "A calculation may also rest on runs that weren't added for it."]}}